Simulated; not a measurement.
{"material": "amorphous Ta₆₉Ba₁₈Bi₁₃ oxide", "family": "optical oxide films and glasses", "design": {"base": "Ta", "second": "Ba", "second_percent": 18, "third": "Bi", "third_percent": 13, "fourth": null, "fourth_percent": 0}, "nominal_atomic_percent": {"Ba": 5.81, "Bi": 4.19, "O": 67.74, "Ta": 22.26}, "method": "One cell of this glass, which learned potentials quenched from the melt and DFT then relaxed. One cell's values scatter about the glass's. Springs kept the hot anions from pairing. So fast a quench leaves more disorder than a real glass has, and the composition may really crystallise or unmix. VASP then calculated the cells in r²SCAN+rVV10 at one k-point, without spin. A cell counts as relaxed if no force is over 0.15 eV/Å. A learned potential proposes how the ions follow a strain or a field, and directions in which it slides are pinned. That can leave one cell's modulus a fifth too high. The moduli are Voigt's averages, an upper bound. Neighbours are counted within 1.32 times the cation's usual distance to its three nearest anions, and their means are over the cations. The mean bond length averages each kind of bond's median. The formation energy is from the elements' crystals and molecules, whose runs had their own cutoff and k-meshes, with no correction. The electrons' responses are plain r²SCAN's. The spectrum is of independent electrons on a finer mesh, with the empty bands raised by HSE06's shift. Tauc's line is fitted where α is 30,000 to 200,000 per cm, and no gap is given where it ends well below the cells' lowest transitions. The index is at 633 nm, from ε∞ in a finite field, with that spectrum's dispersion.", "check_against_measurements": {"summary": "Against measurements on dense films and bulk glasses of oxides and oxynitrides, this method's mean error, and its root-mean-square error in a change, were: density 1% low and 5% (45 cases); Young's modulus 18% low and 21% (29 cases); index 1% high and 3% (34 cases); dielectric constant κ 3% low and 37% (76 cases); Tauc gap 13% low and 23% (31 cases, and 1 with no value). Over amorphous materials of all sorts, they were 1% high and 2% for 50 bond lengths, and 1% high and 13% for 53 coordination numbers. No formation energy or thermal conductivity was compared.", "properties": {"density": {"bar": "met", "least_change_taken_as_resolved": "12%"}, "Young's modulus": {"bar": "missed, with an error in a change of 21% (23% among films), against a bar of 11% and 64% for predicting no change", "least_change_taken_as_resolved": "26%"}, "refractive index": {"bar": "missed, with an error in a change of 4.1% among films, against a bar of 3.5% and 19% for predicting no change", "least_change_taken_as_resolved": "7%"}, "dielectric constant κ": {"bar": "missed, with an error in a change of 37% (45% among films), against a bar of 15% and 90% for predicting no change", "least_change_taken_as_resolved": "57%"}, "Tauc gap": {"bar": "missed, with an error in a change of 23%, against a bar of 9% and 39% for predicting no change", "least_change_taken_as_resolved": "26%"}, "mean bond length": {"bar": "missed, with an error in a change of 2.7% among films, against a bar of 2% and 22% for predicting no change", "least_change_taken_as_resolved": "4%"}, "mean coordination number": {"bar": "missed, with an error in a change of 13% (15% among films), against a bar of 10% and 69% for predicting no change", "least_change_taken_as_resolved": "17%"}}}, "atoms_in_the_cell": {"Ba": 6, "Bi": 4, "O": 67, "Ta": 22}, "density_g_per_cm3": 7.329, "youngs_modulus_gpa": 63.14, "mean_coordination": 6.25, "mean_bond_length_angstrom": 2.209, "formation_energy_ev_per_atom": -2.956, "bulk_modulus_gpa": 48.501, "shear_modulus_gpa": 24.606, "failures": [], "structure_from_the_learned_potential": {"cubic_cell_side_angstrom": 11.606, "positions_angstrom": {"Ba": [[1.121, 10.492, 6.93], [7.072, 7.236, 2.097], [10.466, 9.267, 3.659], [6.468, 3.63, 5.407], [0.387, 8.869, 11.387], [6.423, 1.067, 10.643]], "Bi": [[4.543, 4.258, 2.349], [0.45, 2.696, 6.702], [5.271, 10.467, 5.866], [9.863, 6.815, 6.921]], "O": [[8.246, 2.565, 3.429], [5.363, 11.358, 1.075], [1.083, 4.823, 3.305], [7.745, 0.907, 5.5], [1.222, 10.235, 4.353], [2.061, 5.557, 8.938], [8.444, 4.764, 0.755], [3.865, 10.89, 7.528], [7.499, 2.805, 7.582], [1.515, 5.418, 6.087], [11.447, 10.106, 9.247], [8.557, 1.696, 0.852], [2.351, 8.577, 8.449], [10.937, 1.484, 2.121], [6.124, 6.243, 6.359], [6.214, 6.177, 11.388], [3.28, 9.562, 2.308], [3.619, 5.277, 11.038], [1.362, 3.563, 10.281], [2.54, 11.393, 0.307], [5.471, 8.722, 7.588], [10.334, 10.459, 1.393], [11.579, 0.903, 10.985], [11.061, 3.748, 8.359], [5.383, 8.622, 0.572], [10.703, 6.414, 5.013], [1.944, 2.217, 3.767], [0.939, 7.871, 3.216], [8.995, 4.979, 7.159], [0.081, 1.055, 8.048], [9.857, 4.911, 10.051], [4.7, 1.609, 6.232], [11.546, 6.486, 8.22], [10.153, 6.909, 2.091], [3.528, 2.556, 11.035], [6.087, 2.841, 0.962], [2.481, 0.766, 9.329], [3.747, 6.767, 6.993], [2.558, 3.14, 7.975], [6.654, 4.617, 2.752], [3.896, 11.334, 4.32], [4.716, 2.524, 3.747], [4.645, 7.594, 9.625], [9.169, 1.758, 9.044], [10.934, 4.14, 1.534], [7.592, 4.008, 9.826], [10.983, 2.839, 4.284], [4.716, 2.455, 8.931], [7.335, 6.676, 8.881], [4.866, 5.009, 8.726], [6.588, 0.092, 8.034], [4.422, 6.474, 1.817], [8.987, 7.017, 11.328], [5.909, 7.944, 4.218], [2.874, 8.273, 11.563], [0.993, 7.938, 6.116], [4.446, 10.345, 10.244], [3.773, 8.966, 5.363], [1.567, 2.395, 1.17], [0.175, 6.129, 11.232], [9.266, 11.389, 10.675], [2.834, 7.012, 4.326], [10.134, 11.598, 4.448], [2.238, 1.23, 6.279], [4.64, 5.233, 4.351], [9.383, 11.137, 7.699], [9.773, 2.169, 6.45]], "Ta": [[0.933, 6.283, 4.413], [1.85, 6.827, 7.369], [7.784, 5.796, 10.529], [8.993, 3.61, 8.554], [10.498, 0.068, 9.172], [10.112, 0.523, 0.674], [0.285, 4.963, 9.64], [8.05, 0.923, 7.36], [3.42, 3.932, 9.658], [4.17, 10.127, 0.651], [7.675, 3.254, 1.718], [10.249, 5.711, 0.762], [4.248, 7.01, 0.053], [2.466, 9.015, 3.868], [9.493, 1.647, 4.629], [3.465, 1.481, 4.656], [0.492, 2.95, 2.652], [1.991, 1.395, 11.174], [5.566, 6.615, 8.132], [4.072, 9.303, 8.767], [3.546, 1.455, 7.86], [4.68, 6.925, 5.108]]}}, "structure_relaxed_by_dft": {"cubic_cell_side_angstrom": 11.5, "positions_angstrom": {"Ba": [[1.067, 10.402, 6.792], [7.003, 7.248, 2.095], [10.332, 9.211, 3.685], [6.519, 3.692, 5.293], [0.361, 8.771, 11.332], [6.488, 1.062, 10.551]], "Bi": [[4.515, 4.227, 2.23], [0.478, 2.638, 6.647], [5.323, 10.189, 5.634], [9.733, 6.784, 6.87]], "O": [[8.174, 2.531, 3.418], [5.341, 11.318, 1.079], [1.076, 4.763, 3.204], [7.748, 0.749, 5.33], [1.218, 10.176, 4.219], [2.053, 5.479, 8.852], [8.347, 4.789, 0.736], [3.853, 10.798, 7.385], [7.371, 2.752, 7.492], [1.452, 5.33, 6.025], [11.28, 9.922, 9.166], [8.588, 1.816, 0.765], [2.321, 8.489, 8.31], [10.546, 1.433, 2.507], [6.102, 6.225, 6.252], [6.17, 6.156, 11.277], [3.304, 9.441, 2.254], [3.603, 5.225, 10.958], [1.376, 3.459, 10.184], [2.489, 11.256, 0.293], [5.428, 8.633, 7.443], [10.381, 10.424, 1.455], [11.441, 0.893, 10.825], [10.946, 3.675, 8.307], [5.376, 8.584, 0.505], [10.502, 6.286, 4.936], [1.953, 2.21, 3.726], [0.879, 7.776, 3.143], [8.865, 4.927, 7.08], [0.013, 0.959, 7.973], [9.772, 4.864, 9.967], [4.698, 1.78, 6.151], [11.423, 6.429, 8.199], [10.024, 6.867, 2.137], [3.492, 2.52, 11.053], [6.045, 2.798, 0.986], [2.447, 0.763, 9.222], [3.704, 6.652, 6.907], [2.616, 3.103, 7.888], [6.618, 4.661, 2.694], [3.993, 11.262, 4.209], [4.731, 2.55, 3.645], [4.625, 7.548, 9.494], [9.021, 1.678, 8.968], [10.695, 4.032, 1.604], [7.514, 3.974, 9.742], [10.948, 2.918, 4.43], [4.706, 2.393, 8.954], [7.327, 6.664, 8.765], [4.861, 4.945, 8.647], [6.408, 0.131, 7.868], [4.369, 6.494, 1.814], [8.983, 6.994, 11.206], [5.829, 8.089, 4.284], [2.85, 8.247, 11.379], [0.833, 7.828, 6.057], [4.443, 10.312, 10.103], [3.623, 8.883, 5.33], [1.27, 2.207, 1.166], [0.225, 6.009, 11.206], [9.163, 11.244, 10.726], [2.74, 6.914, 4.319], [10.304, 11.433, 4.804], [2.283, 1.182, 6.211], [4.625, 5.243, 4.261], [9.163, 10.935, 7.685], [9.615, 2.174, 6.37]], "Ta": [[0.844, 6.189, 4.361], [1.787, 6.759, 7.313], [7.752, 5.77, 10.422], [8.891, 3.538, 8.451], [10.326, 11.493, 9.107], [10.107, 0.584, 0.704], [0.286, 4.891, 9.581], [7.929, 0.883, 7.208], [3.431, 3.871, 9.572], [4.151, 10.088, 0.604], [7.64, 3.256, 1.726], [10.151, 5.665, 0.805], [4.223, 6.981, 0.025], [2.405, 8.897, 3.763], [9.529, 1.548, 4.53], [3.514, 1.496, 4.586], [0.421, 2.91, 2.712], [1.975, 1.379, 11.028], [5.546, 6.561, 8.043], [4.034, 9.269, 8.628], [3.622, 1.399, 7.761], [4.599, 6.887, 5.076]]}}, "run_times": ["melt and quench on the learned potential PET-MAD-S 1.6 (with VASP's single points, to correct its pressure), 6 runs (97 to 99 atoms): 7,895 to 9,243 s each on 4 vCPUs (AMD EPYC).", "r²SCAN+rVV10 relaxation in VASP, 6 runs (97 to 99 atoms): 896 to 2,714 s each on 16 vCPUs (AMD EPYC, Intel Xeon).", "r²SCAN response to a field in VASP, 4 runs (97 to 99 atoms): 1,306 to 2,745 s each on 16 vCPUs (AMD EPYC, Intel Xeon).", "r²SCAN response to a field in VASP (again, by damped steps, as the Born charges had missed their sum rule), 3 runs (99 atoms): 2,243 to 4,596 s each on 16 vCPUs (AMD EPYC, Intel Xeon).", "r²SCAN+rVV10 force constants in VASP, 4 runs (97 to 99 atoms): 526 to 841 s each on 16 vCPUs (AMD EPYC, Intel Xeon).", "r²SCAN+rVV10 elastic constants in VASP, 6 runs (97 to 99 atoms): 1,013 to 1,351 s each on 16 vCPUs (AMD EPYC, Intel Xeon).", "HSE06 levels in VASP, 4 runs (97 to 99 atoms): 298 to 474 s each on 16 vCPUs (AMD EPYC, Intel Xeon).", "r²SCAN optical spectrum in VASP, 4 runs (97 to 99 atoms): 538 to 1,326 s each on 16 vCPUs (AMD EPYC, Intel Xeon)."]}